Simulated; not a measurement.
{"formula": "BaBrF", "space_group": "P4/nmm", "property": "Bader charges", "method": {"name": "r²SCAN+rVV10, with Bader's analysis of the density", "program": "our DFT code", "known_error": "In our tests on over 100 crystals, our DFT code's and VASP's mean charges of an element differed by 0.01 e in the median, and by about 0.3 e at most, in perchlorates, where our DFT code's match a calculation with all the electrons."}, "notes": ["A Bader charge is not an oxidation state: in a salt it's usually smaller, and in an alloy it also counts how the atoms share the space.", "Our own script averages the atoms' charges, and gives any maximum of the density on a bond between two like atoms of a non-metal or metalloid to those atoms.", "The remaining notes are on the crystal's structure and ground state.", "The gap of a halide in r²SCAN+rVV10 is typically 25 to 35% too narrow, by our tests."], "values": {"mean_charges_e": {"Ba": 1.64, "Br": -0.78, "F": -0.86}, "mean_basin_volumes_Å3": {"Ba": 24.4, "Br": 36.1, "F": 14.2}}, "structure": {"origin_choice": 2, "cell": {"a": 4.497, "c": 7.394}, "sites": [["Ba", "2c", 0.25, 0.25, 0.1913], ["Br", "2c", 0.25, 0.25, 0.6506], ["F", "2a", 0.75, 0.25, 0]], "relaxed_in": "r²SCAN+rVV10", "starting_structure": "a measured one from the Crystallography Open Database"}, "ground_state": {"method": "r²SCAN+rVV10", "program": "our DFT code", "energy_above_hull_meV_per_atom": 0, "magnetic_order": "none"}, "run_times": {"this_property": ["Our DFT code, r²SCAN+rVV10 single point with Bader charges (6 atoms, 294 k-points): 9 s on 4 vCPUs (AMD EPYC)."]}}